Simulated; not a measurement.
{"step": "Ni(acac)2* → Ni(acac)* + acac*", "covered_by": "N(CH3)2*, 4 in the cell, or 2.6 a nm²", "abbreviations": {"acac": "acetylacetonate, C5H7O2"}, "face": "NiSi(111)", "about": "Part of a network of reactions for the thermal atomic layer deposition of NiSi on itself. The slab was cut from the crystal at rev-vdW-DF2's lattice (a = 5.156, b = 3.364, c = 5.600 Å), and is 8.2 Å thick, with its lowest 57% of atoms held and Ni and Si outermost. In rev-vdW-DF2 it had the lowest surface energy, by only 1 to 3%, of 39 endings of 9 low-index faces that aren't polar, each in its smallest cell, at chemical potentials midway between those of the film's equilibria with its two neighbouring solids. In rev-vdW-DF2's tests of this slab with Cl, CO and an adatom, a finer k-mesh than the energies' moved an energy of adsorption by up to 0.01 eV (0.8%), a wider cell (where the site was the same) by 0.009 eV (0.7%), and more held layers by 0.03 eV (2.3%), where the percentages are of those energies' mean size.", "method": "Plane-wave PAW DFT in our DFT code. rev-vdW-DF2 made the structures and vibrations, from starts that learned potentials proposed, and r²SCAN+rVV10, optB88-vdW and RPBE are single points on those structures. optB88-vdW is close kin to rev-vdW-DF2, so their agreement shows little. RPBE has no dispersion, so it binds large fragments too weakly, to the slab and to each other. A star marks what is adsorbed. Energies are electronic, with no zero-point energy unless they say so. PET-MAD ran with D3 dispersion. The slab is Ni56Si64, with its lowest 68 atoms held, in a cell of 1.54 nm² by 27.5 Å, with a dipole correction. Its k-mesh is 2×2 shifted for structures and 3×3 shifted for energies, which are extrapolated from a Gaussian smearing of 0.2 eV. Each energy had a search for lower electronic states. rev-vdW-DF2's also tested for a magnet, and the other methods have spin only where it found one. In a bond or a structure the slab's atoms are marked (s) and the layer's (l), and z is from the slab's highest atom under the layer alone. Atoms count as bonded within 1.22 times the sum of their covalent radii plus 0.1 Å, and hollows of different stacking aren't told apart. Wavenumbers are with the slab held still, so by the reduced mass the stretch of a bond to one of its atoms is too low, by up to about half where that atom is much the lighter. The layer is held still too, so the stretch of a heavy atom's bond to one of its light atoms can be several times too low. The layer's copies are spectators, and whatever the equation names is added to them. Every structure has that same count, which stay whole on the slab but are arranged anew, and its energy is taken against the layer alone, as its own search arranged it, which needn't be the lowest way. What is added can squeeze the spectators into the rest of a small cell, which can cost more than on a wide face at this coverage. Only a metal atom that is added, bare or in a complex, may bond to spectators, and not if one of its ligands is their like. Any other bond to one counts as another species, and so as another step. Whether such a layer would form, or last at a process's temperature, isn't tested here. Each reactant and product is at its lowest found, in a cell of its own with the whole layer. But Ni(acac)2* was sought by landing the free molecule, so a lower form may lie behind a barrier. A path may pass through such a form, and the values still count from the given one.", "the_layer_alone_in_rev-vdW-DF2": {"copies_by_their_bonds": {"N to 1 Si": 4}}, "search": "The learned potential PET-MAD began 32 scans, tried tops in 80 further arrangements of the spectators, and refined the lowest. DFT tried 2 of its lowest paths, and a lower one may exist. Moves between sites, of the spectators too, are taken to be faster than the step.", "known_errors": ["Against 15 barriers of small molecules on Ru, Rh, Ir and NiAl, derived from measurements (three are those of functionals that match molecular beams, one of them RPBE), the mean absolute error was 0.41 eV (46% of the mean size) in rev-vdW-DF2, 0.50 (55%) in r²SCAN+rVV10, 0.35 (39%) in optB88-vdW and 0.16 (18%) in RPBE. On average rev-vdW-DF2 put the 7 from the gas 0.56 eV (77%) too low, the 5 splittings on the surface 0.29 eV (31%) too low and the 3 recombinations 0.28 eV (22%) too high. In rev-vdW-DF2, 29 differences between them of over 0.2 eV (0.87 on average) were 58% off, and 86% had the right sign. So rev-vdW-DF2 missed our pass mark (0.2 eV and 25%, with differences under 50% off and 85% right in sign). RPBE met it. Trends between faces are barely tested. No measured case had a halogen, a precursor or a large ligand, or was on Mo or a silicide.", "In all 26 whole reactions that were checked against tabulated enthalpies (of metal halides, carbonyls and RuO₄), all four methods put the way from the gaseous precursor to the film too far uphill, by a mean 1.6 to 1.9 eV a molecule (47% to 57% of the mean size). Their spread doesn't show this error, and how it's shared among the steps is unknown.", "That check is of clean faces. Among spectators only two values were checked, water's binding among O on Ru and CO's barrier to burning among O on Rh (with 0.44 of a layer, against the measured 0.5), and the mean absolute error was 0.18 eV (20% of the mean size) in rev-vdW-DF2, 0.33 (37%) in r²SCAN+rVV10, 0.18 (21%) in optB88-vdW and 0.27 (30%) in RPBE. These are too few for a pass.", "A lower arrangement may exist. A fragment that is no step's reactant has seldom had such a start.", "Of 161 random states and tops on covered faces, a search twice as long from another seed found one lower by over 0.1 eV for 29 (18%), by 1.12 eV at most, and only a higher one for 25. It found one for 1 of the 2 that had none.", "In 14 random cases with no spin in the narrower cells, VASP's r²SCAN+rVV10 gave the saddles' heights over their two ends within 0.008 eV of this program's on average (1.0% of their mean size), and 0.04 eV at worst."], "outcome": "The top is a saddle that was converged on DFT's forces, with a negative curvature along its mode. DFT relaxations from its two sides gave the structures before and after it. Those could stop at 0.05 eV/Å, so either may be a shelf and no true minimum.", "top_above_the_reactants_eV": {"covered": {"rev-vdW-DF2": 0.02, "r²SCAN+rVV10": -0.11, "optB88-vdW": 0.0, "RPBE": -0.16, "range": "0.18 eV, of values near zero (0.13 eV without RPBE)"}, "clean": {"rev-vdW-DF2": 0.05, "r²SCAN+rVV10": -0.23, "optB88-vdW": 0.07, "RPBE": 0.22}}, "top_above_the_free_molecule_eV": {"covered": {"rev-vdW-DF2": -0.88, "r²SCAN+rVV10": -1.41, "optB88-vdW": -1.34, "RPBE": 2.07, "range": "3.48 eV, 244% of their mean size (0.53 eV without RPBE)", "signs": "differ, but only by RPBE's"}, "clean": {"rev-vdW-DF2": -2.42, "r²SCAN+rVV10": -3.09, "optB88-vdW": -2.58, "RPBE": 0.21}}, "rates": {"about": "By transition-state theory, at kT/h over the highest in free energy of the top and the two sides, with no tunnelling, diffusion or count of equivalent paths. Where two fragments meet, a constant is per site, and is to be multiplied by both coverages. The adsorbate's atoms vibrate harmonically on a rigid slab, with imaginary modes and those under 50 cm⁻¹ raised to that, which understates the entropy of what is loosely bound. They leave out the layer's own vibrations and the entropy of its arrangements. The products apart have no energy here, so no rise to them is counted.", "°C": [200, 300, 400], "forward": {"rev-vdW-DF2_zero_point_change_to_the_top_eV": -0.03, "rev-vdW-DF2_prefactor_over_the_top_at_300_°C_per_s": "9.0e+12", "log10_rate_constant_per_s": {"rev-vdW-DF2": [13.0, 13.1, 13.1], "r²SCAN+rVV10": [13.0, 13.1, 13.1], "optB88-vdW": [13.0, 13.1, 13.1], "RPBE": [13.0, 13.1, 13.1], "range": [0.0, 0.0, 0.0], "range_without_RPBE": [0.0, 0.0, 0.0]}}, "from_the_gas": {"about": "Of an ideal gas that is trapped at every collision, and then either leaves or takes this step, on 15 sites a nm². It assumes a free way to where the path begins, which may be a ready hole in the layer, so the real chance may be orders of magnitude lower.", "collisions_per_site_and_s_at_10_Pa": [5000.0, 4600.0, 4200.0], "log10_chance_per_collision_if_the_way_in_is_free": {"rev-vdW-DF2": [0.0, -0.2, -0.9], "r²SCAN+rVV10": [0.0, 0.0, 0.0], "optB88-vdW": [0.0, 0.0, 0.0], "RPBE": [-31.6, -27.3, -24.2], "range": [31.6, 27.3, 24.2], "range_without_RPBE": [0.0, 0.2, 0.9]}}}, "in_rev-vdW-DF2": {"apart": {"Ni(acac)2*": "O to 1 Si (×2); C to 1 Si"}, "along_the_path": {"before": {"eV_against_the_top_on_the_structures_mesh": -0.03, "parting_Ni1–O15_Å": 2.15, "bonded": "O to 1 Si (×2); C to 1 Si"}, "top": {"eV_against_the_top_on_the_structures_mesh": 0.0, "parting_Ni1–O15_Å": 2.19, "bonded": "Ni to 1 Ni and 1 Si; O to 1 Si (×2); C to 1 Si"}, "after": {"eV_against_the_top_on_the_structures_mesh": -1.09, "parting_Ni1–O15_Å": 2.94, "bonded": "Ni to 2 Ni and 2 Si; O to 1 Si (×2); C to 1 Si"}}, "at_the_top": {"bonds_to_the_slab_Å": {"Ni1–Ni(s)": [2.67], "Ni1–Si(s)": [2.77], "O7–Si(s)": [1.7], "C10–Si(s)": [2.07], "O15–Si(s)": [1.72]}, "own_bonds_Å": {"C2–C6": 1.49, "C6–O7": 1.38, "C6–C8": 1.35, "C8–C10": 1.48, "C10–C11": 1.53, "Ni1–O15": 2.19, "C10–O15": 1.47, "C16–C20": 1.51, "Ni1–O21": 1.94, "C20–O21": 1.28, "C20–C22": 1.41, "C22–C24": 1.4, "C24–C25": 1.51, "Ni1–O29": 1.94, "C24–O29": 1.28}, "bader_charge_e": -1.95, "bader_charges_e": {"Ni1": 0.84, "C2": 0.04, "C6": 0.46, "O7": -1.35, "C8": -0.02, "C10": -0.03, "C11": 0.03, "O15": -1.29, "C16": 0.01, "C20": 0.77, "O21": -1.11, "C22": -0.07, "C24": 0.76, "C25": 0.01, "O29": -1.12}, "work_function_eV": {"the_layer_alone": 3.89, "with_it": 3.62}, "moment_of_the_cell_μB": 1.36, "wavenumbers_cm-1": "66i 51 58 69 80 87 93 117 129 135 150 155 161 179 195 225 228 235 239 255 265 268 277 332 372 408 411 428 434 488 534 560 565 597 635 654 669 764 774 815 894 913 927 945 999 1000 1004 1005 1011 1012 1020 1041 1157 1161 1183 1250 1305 1337 1339 1343 1352 1397 1407 1410 1418 1421 1427 1430 1431 1448 1509 1538 1631 2910 2920 2953 2953 2962 2991 3013 3014 3020 3041 3049 3060 3080 3097", "to_the_nearest_spectators_Å": ["H13–H(l) 2.08", "H26–H(l) 2.14", "H26–H(l) 2.36"], "structure_Å": "Ni1 0.00 0.00 1.90; C2 -4.09 0.17 3.10; H3 -4.81 -0.37 2.47; H4 -3.64 -0.56 3.79; H5 -4.63 0.93 3.68; C6 -3.02 0.79 2.26; O7 -2.30 -0.12 1.52; C8 -2.70 2.10 2.29; H9 -3.34 2.72 2.92; C10 -1.64 2.86 1.60; C11 -1.19 4.03 2.47; H12 -0.48 4.68 1.95; H13 -2.05 4.65 2.75; H14 -0.72 3.64 3.39; O15 -0.43 2.07 1.33; C16 -0.77 -2.75 5.01; H17 -1.80 -2.85 4.67; H18 -0.29 -3.74 4.94; H19 -0.75 -2.46 6.07; C20 -0.03 -1.74 4.16; O21 -0.50 -1.52 2.99; C22 1.10 -1.11 4.71; H23 1.41 -1.43 5.71; C24 1.79 -0.04 4.13; C25 2.94 0.56 4.90; H26 3.86 0.47 4.31; H27 2.76 1.63 5.07; H28 3.09 0.06 5.87; O29 1.51 0.51 3.01; Ni(s) -0.13 -0.54 -0.71; Si(s) 0.14 1.75 -0.25; Si(s) -2.31 -0.39 -0.16; Si(s) -2.35 3.42 -0.26; H(l) -3.99 4.94 3.43; H(l) 4.42 2.38 3.51; H(l) 3.87 -0.84 2.34"}}, "notes": ["On the clean face, the reactants are still whole on both sides of the saddle, so it only changes how they're bound. ", "Where a top lies below the reactants or the products, the barrier is only the rise to the higher of those.", "In RPBE the reactant lies above the free molecule at this structure, so barriers and rates from that state mean little there."], "doubts": ["The barrier to getting through the layer from the gas has no estimate here, and may be what limits this step.", "Some of these results are doubtful; see the notes after them."], "notes_on_the_results": {"doubts": ["In rev-vdW-DF2 2 of 5 starts of Ni(acac)2* didn't stay as they were. The lowest of those became Ni(acac)* + acac*, 0.64 eV below the given state, which may be short-lived."]}, "run_times": ["a search for a fragment's layers with the learned potential PET-MAD (228 atoms): 10,190 s on 16 vCPUs (Intel Xeon).", "anneals by molecular dynamics, and relaxations with a learned potential, and not DFT (156 atoms): 132 s on one shared H100.", "relaxations with a learned potential, and not DFT (156 atoms): 4 s on one shared H100.", "rev-vdW-DF2 relaxation of a slab in our DFT code, 5 runs (156 atoms): 321 to 1,500 s each on 16 vCPUs (AMD EPYC, Intel Xeon).", "rev-vdW-DF2 single point on a slab in our DFT code, with a search for lower electronic states, 3 runs (156 atoms): 68 to 807 s each on 16 vCPUs (AMD EPYC, Intel Xeon).", "a search for a fragment's poses with the learned potential PET-MAD (149 atoms): 3,573 s on 16 vCPUs (AMD EPYC).", "a search for a step's saddles with the learned potential PET-MAD, 2 runs (149 to 185 atoms): 4,049 to 5,148 s each on 16 vCPUs (AMD EPYC).", "a search for a fragment's poses among spectators with the learned potential PET-MAD (185 atoms): 1,299 s on 16 vCPUs (AMD EPYC).", "rev-vdW-DF2 search for a saddle and its ends in our DFT code, with the learned potential PET-MAD choosing the steps (185 atoms): 7,223 s on 16 vCPUs (AMD EPYC).", "r²SCAN+rVV10 single point on a slab in our DFT code, with a search for lower electronic states (156 atoms): 366 s on 16 vCPUs (Intel Xeon).", "optB88-vdW single point on a slab in our DFT code, with a search for lower electronic states (156 atoms): 122 s on 16 vCPUs (Intel Xeon).", "RPBE single point on a slab in our DFT code, with a search for lower electronic states (156 atoms): 94 s on 16 vCPUs (Intel Xeon).", "rev-vdW-DF2 single point on a slab in our DFT code, with a search for lower electronic states (185 atoms): 379 s on 32 vCPUs (AMD EPYC).", "r²SCAN+rVV10 single point on a slab in our DFT code, with a search for lower electronic states (185 atoms): 395 s on 32 vCPUs (AMD EPYC).", "optB88-vdW single point on a slab in our DFT code, with a search for lower electronic states (185 atoms): 258 s on 32 vCPUs (AMD EPYC).", "RPBE single point on a slab in our DFT code, with a search for lower electronic states (185 atoms): 239 s on 32 vCPUs (AMD EPYC).", "rev-vdW-DF2 force constants of an adsorbate by finite differences in our DFT code, 5 runs (185 atoms): 1,631 to 3,534 s each on 16 vCPUs (AMD EPYC, Intel Xeon)."]}